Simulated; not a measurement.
{"formula": "Mg3PdAl3Si2", "space_group": "P-62m", "property": "Bader charges", "method": {"name": "r²SCAN, with Bader's analysis of the density", "program": "our DFT code", "known_error": "In our tests on over 100 crystals, our DFT code's and VASP's mean charges of an element differed by 0.01 e in the median, and by about 0.3 e at most, in perchlorates, where our DFT code's match a calculation with all the electrons."}, "notes": ["A Bader charge is not an oxidation state: in a salt it's usually smaller, and in an alloy it also counts how the atoms share the space.", "Our own script averages the atoms' charges, and gives any maximum of the density on a bond between two like atoms of a non-metal or metalloid to those atoms.", "Electrons between the atoms, as in an electride, count as an atom's unless the density has a maximum there."], "values": {"mean_charges_e": {"Mg": 1.62, "Pd": -3.58, "Al": 1.45, "Si": -2.8}, "mean_basin_volumes_Å3": {"Mg": 6.1, "Pd": 35.1, "Al": 10.0, "Si": 35.3}}, "structure": {"cell": {"a": 6.681, "c": 3.988}, "sites": [["Mg", "3f", 0.4071, 0, 0], ["Pd", "1a", 0, 0, 0], ["Al", "3g", 0.7514, 0, 0.5], ["Si", "2d", "1/3", "2/3", 0.5]], "relaxed_in": "r²SCAN", "starting_structure": "a calculated one from the Alexandria database"}, "ground_state": {"method": "r²SCAN", "program": "our DFT code", "energy_above_hull_meV_per_atom": 0, "magnetic_order": "none"}, "run_times": {"this_property": ["Our DFT code, r²SCAN single point with Bader charges (9 atoms, 768 k-points): 23 s on 4 vCPUs (AMD EPYC)."]}}